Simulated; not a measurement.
{"formula": "BaAu6Si2", "space_group": "P4/mmm", "property": "electric field gradients and quadrupole couplings", "method": {"name": "r²SCAN", "program": "dft", "known_error": "These runs use's own PAW data, which differ from the ground state's."}, "notes": ["The gradients are for atoms at rest. Vzz is the tensor's principal value of largest size. A coupling is the size of eQVzz/h, for the isotope's tabulated quadrupole moment Q (Stone, IAEA, INDC(NDS)-0833, 2021). A site's number counts its element's sites in the structure's order.", "Spin–orbit coupling is left out, which can move the gradients at and beside Au. In our tests it moved some heavy elements' by next to nothing, and Bi's in Bi₂Se₃ by over half."], "caution": "Some of these results are doubtful; see the notes after them.", "values": {"sites": {"Ba": {"Vzz_1e21_V_per_m2": -2.51, "asymmetry": 0.0, "isotope": "137Ba", "quadrupole_coupling_size_MHz": 14.3, "highest_NQR_line_MHz": 7.16}, "Au1": {"Vzz_1e21_V_per_m2": 5.52, "asymmetry": 0.0, "Vzz_axis": "along c", "isotope": "197Au", "quadrupole_coupling_size_MHz": 73.0, "highest_NQR_line_MHz": 36.5}, "Au2": {"Vzz_1e21_V_per_m2": 1.98, "asymmetry": 0.0, "Vzz_axis": "along c (towards a neighbouring Si)", "isotope": "197Au", "quadrupole_coupling_size_MHz": 26.2, "highest_NQR_line_MHz": 13.1}, "Au3": {"Vzz_1e21_V_per_m2": 12.4, "asymmetry": 0.75, "Vzz_axis": "at right angles to c", "isotope": "197Au", "quadrupole_coupling_size_MHz": 164, "highest_NQR_line_MHz": 89.4}, "Si": {"Vzz_1e21_V_per_m2": 2.25, "asymmetry": 0.0}}}, "structure": {"cell": {"a": 4.628, "c": 8.292}, "sites": [["Ba", "1a", 0, 0, 0], ["Au", "1b", 0, 0, 0.5], ["Au", "1d", 0.5, 0.5, 0.5], ["Au", "4i", 0, 0.5, 0.2889], ["Si", "2h", 0.5, 0.5, 0.1585]], "relaxed_in": "r²SCAN", "starting_structure": "a guess, made by putting other elements into a known structure and scaling its cell"}, "ground_state": {"method": "r²SCAN", "program": "dft", "energy_above_hull_meV_per_atom": 93, "magnetic_order": "none"}, "notes_on_the_results": {"notes": ["At Au2, a coarser mesh of k-points changes the gradient by 6%.", "By Löwdin's projections in the DFT code, Au1's d orbitals hold 9.82 electrons, and dxy + dx²−y² − (dxz + dyz)/2 − dz² is 0.00, with z along the axis of Vzz; Au2's d orbitals hold 9.72 electrons, and dxy + dx²−y² − (dxz + dyz)/2 − dz² is +0.05, with z along the axis of Vzz; Au3's d orbitals hold 9.67 electrons, and dxy + dx²−y² − (dxz + dyz)/2 − dz² is −0.08, with z along the axis of Vzz. These counts move charge from anions to cations, so they compare only between sites with like neighbours, and to about 0.03 electron. A positive imbalance makes Vzz more positive, but uneven p orbitals, which aren't counted, often outweigh it.", "The gradient at Au1, Au2 and Au3 is less sure than the known error says. Those of linear gold(I) were 11 to 38% too small, and those of square-planar gold(III) up to 1.9 mm/s off, most of all where the measured one is near zero.", "At Ba and Si, a coarser mesh of k-points may change the gradient by up to a quarter, or by 0.04 × 10²¹ V/m² where it is small."]}, "run_times": {"this_property": ["r²SCAN single point with electric field gradients (9 atoms, 2,250 k-points): 2.6 min on 4 vCPUs (Intel Xeon).", "r²SCAN single point with electric field gradients on a coarser k-mesh as a check (9 atoms, 1,000 k-points): 36 s on 4 vCPUs (Intel Xeon).", "r²SCAN single point (9 atoms, 486 k-points): 47 s on 4 vCPUs (Intel Xeon).", "Together these used 16 vCPU-minutes."]}}